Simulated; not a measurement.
{"formula": "MoMnCo2", "space_group": "Fm-3m", "property": "orbital make-up of the electronic states", "method": {"name": "r²SCAN, with Löwdin's projections of the states", "program": "our DFT code", "known_error": "In our tests on 61 crystals, our DFT code and VASP agreed within 0.05 eV on a centre and 1 point on a share nine times in ten, but another choice of orbitals often changes a share by 10 to 60% of itself, and typically moves a centre by 0.1 eV, or by 0.3 for an early metal's d and 0.7 for a metal's p."}, "notes": ["Our DFT code projects the states on free atoms' orbitals, made orthogonal by Löwdin's method, and our own script averages over energy, so counts and shares are approximate.", "A shell's centre is the mean energy of the middle 80% of its filled states, over all its element's atoms, and its marks are the means around their 10% and 90% points. Its count includes its share of the bonds, so a formally empty shell has one too.", "Energies are from the Fermi level, and states are counted down to −12 eV, or −17 for Mo 4d. A shell may have gaps between its marks, so its centre is a mean and needn't be a level. Weight in a distant band can pull a mark far out, and the centre too.", "Densities of states are of both spins, and are converged to about 5%, except beside narrow peaks and in dips. Those at the Fermi level are averaged over about 0.1 eV, so beside a steep edge they take in its tail.", "The rest of the states lies in shells that aren't named, such as most elements' outer s, or in no orbital, as between the atoms. Most metals' empty p shells aren't projected on, so their neighbours' counts and shares take in part of that weight.", "The remaining notes are on the crystal's structure and ground state.", "r²SCAN puts the magnetic metals Cr, Fe and Co too low in energy beside many of their compounds, so one that has been made can seem unstable, most of all where that element is among its competing phases.", "r²SCAN can give a metal moments that are too large, or that the real one lacks, and can choose the wrong order."], "caution": "The crystal's structure or ground state is in some doubt; see the notes after the results.", "values": {"filled_shells": {"Mo 4d": {"electrons_per_atom": 5.5, "centre_eV": -3.06, "lower_mark_eV": -5.2, "upper_mark_eV": -0.8}, "Mn 3d": {"electrons_per_atom": 5.6, "centre_eV": -2.81, "lower_mark_eV": -4.8, "upper_mark_eV": -1.3}, "Co 3d": {"electrons_per_atom": 7.7, "centre_eV": -2.75, "lower_mark_eV": -4.6, "upper_mark_eV": -1.3}}, "states_at_the_fermi_level_per_eV_per_atom": 0.3, "mean_states_per_eV_per_atom_in_ranges_from_the_fermi_level": {"−1.5 to 0 eV": 0.87, "−0.3 to 0 eV": 0.31, "0 to 0.3 eV": 0.35, "0 to 1.5 eV": 1.12}, "shares_at_the_fermi_level_percent": {"Mo 4d": 43, "Co 3d": 26, "Mn 3d": 18, "the rest": 12}, "states_at_the_fermi_level_per_eV_per_atom_of_its_element": {"Mo 4d": 0.53, "Mn 3d": 0.22, "Co 3d": 0.16}}, "structure": {"cell": {"a": 5.874}, "sites": [["Mo", "4a", 0, 0, 0], ["Mn", "4b", 0.5, 0.5, 0.5], ["Co", "8c", 0.25, 0.25, 0.25]], "relaxed_in": "r²SCAN", "starting_structure": "a calculated one from the Alexandria database"}, "ground_state": {"method": "r²SCAN", "program": "our DFT code", "energy_above_hull_meV_per_atom": 47, "magnetic_order": "ferromagnetic"}, "notes_on_the_results": {"notes": ["Within 1.5 eV of the Fermi level the density of states, per eV and atom and averaged over about 0.1 eV, is highest (2.58) at +1.35 eV. Within 1.5 eV of the Fermi level it is lowest (0.29) at −0.35 eV.", "The remaining notes are on the crystal's structure and ground state.", "The crystal's relaxation moved far from the starting structure.", "The crystal's relaxation began in space group I4/mmm with 4 atoms in the primitive cell, and ended within 0.03 Å of the higher symmetry of space group Fm-3m."]}, "run_times": {"this_property": ["Our DFT code, r²SCAN single point with density of states (4 atoms, 11×11×11 k-mesh, 19×19×19 k-mesh for the density of states, spin-polarised): 44 s on 4 vCPUs (Intel Xeon)."]}}